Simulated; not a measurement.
{"formula": "Pd3Ag2Sn", "space_group": "Cmmm", "property": "Bader charges", "method": {"name": "r²SCAN, with Bader's analysis of the density", "program": "our DFT code", "known_error": "In our tests on over 100 crystals, our DFT code's and VASP's mean charges of an element differed by 0.01 e in the median, and by about 0.3 e at most, in perchlorates, where our DFT code's match a calculation with all the electrons."}, "notes": ["Sites are numbered by element in the order of the structure's list, and are given only where an element's atoms differ by 0.05 e or more.", "A Bader charge is not an oxidation state: in a salt it's usually smaller, and in an alloy it also counts how the atoms share the space.", "Our own script averages the atoms' charges, and gives any maximum of the density on a bond between two like atoms of a non-metal or metalloid to those atoms.", "Electrons between the atoms, as in an electride, count as an atom's unless the density has a maximum there.", "The values leave out spin–orbit coupling."], "structure": {"cell": {"a": 4.268, "b": 12.469, "c": 3.724}, "sites": [["Pd", "2a", 0, 0, 0], ["Pd", "4i", 0, 0.3408, 0], ["Ag", "4j", 0, 0.1736, 0.5], ["Sn", "2c", 0.5, 0, 0.5]], "relaxed_in": "r²SCAN", "starting_structure": "a calculated one from the Alexandria database"}, "values": {"mean_charges_e": {"Pd": -0.3, "Ag": 0.06, "Sn": 0.77}, "charges_of_unlike_sites_e": {"Pd1": -0.33, "Pd2": -0.28}, "mean_basin_volumes_Å3": {"Pd": 17.0, "Ag": 16.0, "Sn": 16.2}}, "ground_state": {"method": "r²SCAN", "program": "our DFT code", "energy_above_hull_meV_per_atom": 42, "magnetic_order": "none"}, "run_times": {"this_property": ["Our DFT code, r²SCAN single point with Bader charges (6 atoms, 864 k-points): 24 s on 4 vCPUs (AMD EPYC)."]}}